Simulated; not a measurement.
{"formula": "Fe2OBr2", "space_group": "Fddd", "property": "relaxed structure and formation energy", "method": {"name": "r²SCAN+U (U = 2.5 eV on Fe)", "program": "dft", "known_error": "On oxides and halides with a U in our tests, it missed measured formation enthalpies by 0.03 eV per atom and volumes by 1% on average. Its competing phases and elements may have used any of our builds. Put on one zero, their energies agreed within 0.13 meV per atom in nine of ten, but about one magnetic run in fifty ended in another state."}, "notes": ["A learned potential took the relaxation's first steps, and DFT finished it. No distortion of lower symmetry was looked for, except any that an order of spins or orbitals brings, so the crystal may be unstable against one.", "The hull is built from a list of measured and predicted phases of these elements, in the same method. Most of those were relaxed by a learned potential and then loosely by DFT, which in a few left the potential's cell as it was.", "The energies of the metals with a U, and of O₂, F₂ and Cl₂, each have a shift that is fitted to measured formation enthalpies.", "The formation energy is relative to Fe's fitted energy, O₂'s fitted energy and solid Br₂.", "Our list of phases has no other structure of this formula, so none was compared.", "In our tests on five chlorides and bromides, the gap in r²SCAN with a U was up to 1.5 eV too narrow.", "r²SCAN+U can choose the wrong magnetic order, or give one to a crystal that really has none."], "caution": "Some of these results are doubtful; see the notes after them.", "values": {"formation_energy_eV_per_atom": -1.032, "energy_above_hull_meV_per_atom": 49, "band_gap_eV": 2.64, "gap_is_direct": true, "least_direct_gap_eV": 2.64, "density_g_per_cm3": 5.08, "volume_Å3_per_atom": 18.81, "magnetic_order": "antiferromagnetic", "kind_of_order_is_decided_in_this_method": true, "net_moment_μB_per_formula_unit": 0.0, "dimensions_of_bonding": 3, "is_polar": false, "nearest_neighbours_Å": {"Fe–O": 2.06, "Fe–Br": 2.6}, "neighbours": {"Fe": "2 O at 2.06 Å (180° apart) and 4 Br (2 at 2.60 and 2 at 2.90 Å) [FeO₂Br₄ octahedron, uneven bonds, angles 82 to 98°]", "O": "4 Fe at 2.06 Å", "Br": "4 Fe (2 at 2.60 and 2 at 2.90 Å)"}, "shortest_distances_of_other_pairs_Å": {"Fe–Fe": 3.05}, "lowest_mixture_of_other_formulas": [{"formula": "FeBr2", "space_group": "C2/m", "share_of_atoms": 0.6, "formation_energy_eV_per_atom": -0.84, "structure_is_from": "the Materials Project"}, {"formula": "Fe3O4", "space_group": "Imma", "share_of_atoms": 0.35, "formation_energy_eV_per_atom": -1.65, "structure_is_from": "the Materials Project"}, {"formula": "Fe", "share_of_atoms": 0.05}], "energy_above_that_mixture_meV_per_atom": 49}, "structure": {"origin_choice": 2, "cell": {"a": 6.649, "b": 10.247, "c": 11.043}, "sites": [["Fe", "16c", 0, 0, 0], ["O", "8a", 0.125, 0.125, 0.125], ["Br", "16f", 0.125, 0.4493, 0.125]], "relaxed_in": "r²SCAN+U (U = 2.5 eV on Fe)", "before_relaxation": {"source": "a calculated one from the Alexandria database", "space_group": "Fddd", "origin_choice": 2, "cell": {"a": 6.781, "b": 10.438, "c": 11.16}, "sites": [["Fe", "16c", 0, 0, 0], ["O", "8a", 0.125, 0.125, 0.125], ["Br", "16f", 0.125, 0.4479, 0.125]]}}, "notes_on_the_results": {"notes": ["Through its 2 O and 4 Br, Fe shares faces with 2 Fe, edges with 2 Fe, and corners with 8 Fe (Fe–O/Br–Fe 132 to 159°).", "The lowest calculated mixture of competing phases rests on the fitted energy of Fe, with which that metal's compounds are usually off by 0.1 eV for each of its atoms, and seldom by over 0.3. Alloys and other metal-rich compounds of Fe are left out in r²SCAN+U, and one of them might lower the mixture.", "Occupations of the d shells' natural orbitals, out of 1 for each spin, with U = 2.5 eV on Fe: Fe, majority 1.00 × 4, 0.98 and minority 0.99, 0.17, 0.06, 0.04 × 2.", "The electrons with a U may settle in several states, and this is the lowest that a search found in this cell.", "The band gap is direct, at the zone-boundary point k = (0, 1, 0). Here k is in the reciprocal axes of the conventional cell."]}, "run_times": {"relaxation_and_ground_state": ["The learned potential PET-OMat, first guess at the structure, which DFT may not use (10 atoms): 10 s on 4 vCPUs (AMD EPYC).", "r²SCAN+U single point, 19 runs: from 4 s (10 atoms, 32 k-points, light settings) to 18 s (10 atoms, 6×6×6 k-mesh, spin-polarised) on 4 vCPUs (AMD EPYC), summing to 2.5 min.", "r²SCAN+U single point (10 atoms, 6×6×6 k-mesh, spin-polarised): 9 s on 16 vCPUs (AMD EPYC).", "r²SCAN+U search for the lowest filling of the orbitals, 2 runs (10 atoms, 3×3×3 k-mesh, spin-polarised, light settings): 8 to 25 s each on 4 vCPUs (AMD EPYC).", "r²SCAN+U relaxation (10 atoms, 45 k-points, spin-polarised, 6 steps): 11 s on 4 vCPUs (AMD EPYC).", "r²SCAN+U relaxation (10 atoms, 45 k-points, spin-polarised, 5 steps): 7 s on 16 vCPUs (AMD EPYC).", "r²SCAN+U single point with band energies, 2 runs (10 atoms, 6×6×6 k-mesh, spin-polarised): 7 s (bands at 5 k-points) and 9 s (bands at 84 k-points) on 16 vCPUs (AMD EPYC).", "Together these used 22 vCPU-minutes."]}}